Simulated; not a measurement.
{"material": "amorphous Hf₅₆Ta₂₇Al₁₇ oxide", "nominal_atomic_percent": {"Al": 5.57, "Hf": 18.36, "O": 67.21, "Ta": 8.85}, "how_its_cells_were_made": "The learned potential PET-MAD-S 1.6 cooled 6 melts of about 98 atoms (starting temperature 4300 to 4500 K) at 96 to 99 K/ps, with its pressure corrected to DFT's, to 45% of their starting temperature, and then to 300 K in a few ps. VASP, in r²SCAN+rVV10 without spin, then relaxed each glass's atoms and volume at 0 K. Springs kept the hot anions from pairing. So fast a quench leaves more disorder than a real glass has, and the composition may really crystallise or unmix.", "cell": "Number 5 of 6. One cell's values scatter about the glass's.", "atoms_in_the_cell": {"Al": 6, "Hf": 18, "O": 65, "Ta": 8}, "structure": {"method": "A learned potential's quench, last relaxed in r²SCAN+rVV10 by our DFT code.", "cubic_cell_side_angstrom": 10.394, "positions_angstrom": {"Al": [[4.47, 3.99, 10.06], [2.31, 8.58, 6.09], [6.54, 2.88, 4.34], [1.0, 9.22, 3.72], [0.17, 9.44, 8.57], [2.45, 1.54, 9.39]], "Hf": [[1.66, 4.55, 8.78], [9.25, 1.52, 4.73], [4.76, 2.41, 7.01], [8.13, 3.14, 1.7], [1.03, 3.38, 1.29], [4.74, 0.34, 4.46], [4.01, 9.53, 8.19], [4.55, 7.05, 10.19], [9.45, 2.23, 8.87], [7.43, 0.07, 7.08], [7.14, 8.91, 0.13], [3.73, 1.42, 1.65], [6.06, 5.85, 2.34], [4.2, 5.63, 6.96], [1.76, 1.13, 6.4], [8.22, 9.1, 3.5], [0.03, 10.36, 1.15], [3.51, 3.63, 4.3]], "O": [[1.66, 5.2, 0.61], [7.76, 2.31, 10.22], [3.14, 7.08, 1.52], [5.25, 3.76, 5.48], [2.95, 8.19, 9.65], [8.25, 7.45, 9.68], [7.78, 1.86, 3.29], [0.34, 8.7, 10.12], [7.96, 6.87, 2.87], [10.02, 8.01, 4.1], [5.2, 2.65, 0.77], [6.02, 6.06, 8.8], [1.29, 9.08, 2.0], [0.97, 6.42, 8.98], [0.6, 2.27, 5.21], [9.99, 0.45, 9.53], [9.83, 2.02, 1.48], [9.28, 9.01, 7.4], [1.15, 9.93, 5.35], [7.54, 10.38, 9.13], [9.99, 0.08, 3.31], [2.45, 8.13, 4.31], [7.69, 4.96, 0.57], [5.05, 5.26, 0.7], [6.08, 0.2, 0.93], [3.31, 1.21, 7.82], [10.28, 6.89, 1.44], [3.68, 7.6, 6.98], [3.37, 1.85, 5.36], [5.44, 8.66, 9.3], [8.41, 10.18, 5.24], [6.9, 4.18, 3.06], [6.0, 9.03, 6.81], [6.22, 9.4, 3.98], [9.52, 5.73, 5.06], [5.02, 7.12, 3.8], [1.33, 5.77, 3.35], [8.53, 9.44, 1.52], [5.99, 6.13, 6.2], [3.17, 3.85, 7.22], [3.93, 0.62, 10.04], [8.9, 1.56, 7.03], [8.21, 4.03, 8.19], [1.73, 1.27, 0.68], [5.41, 3.19, 8.75], [2.83, 3.2, 10.01], [4.2, 4.97, 2.97], [0.34, 4.22, 7.16], [1.76, 9.64, 7.76], [3.61, 5.49, 9.02], [8.16, 3.32, 5.29], [3.7, 9.83, 5.99], [6.21, 1.4, 5.68], [6.01, 7.57, 1.17], [3.16, 5.5, 5.2], [0.97, 7.41, 6.42], [5.65, 0.79, 8.02], [9.74, 4.3, 2.39], [2.51, 2.84, 2.62], [8.72, 6.27, 7.34], [1.09, 1.98, 8.23], [0.07, 3.67, 9.85], [4.98, 2.18, 3.44], [3.61, 10.37, 2.91], [7.78, 7.76, 5.2]], "Ta": [[9.75, 6.13, 3.01], [9.08, 4.49, 6.48], [3.03, 6.56, 3.39], [5.95, 7.78, 5.39], [9.59, 7.55, 6.14], [6.06, 1.38, 9.89], [7.74, 5.73, 9.24], [1.45, 7.2, 0.26]]}}, "density": {"method": "The volume that VASP's r²SCAN+rVV10 gave after the learned potential's quench.", "known_error": "It was 4% from the measured density (root mean square) in 45 oxide glasses and dense films.", "g_per_cm3": 8.67}, "thermal_conductivity": {"method": "Calculated by the harmonic theory of Allen and Feldman, in r²SCAN+rVV10 without spin, by our plane-wave PAW DFT code. That relaxed the cell's atoms again at its volume, to 0.003 eV/Å, and found its force constants by perturbation theory, at 500 eV and Γ. They were interpolated to 4×4×4 wavevectors, with the long-ranged forces of the Born charges. A mode's diffusivity sums its couplings to the others by the heat flux, and we gave that sum's delta function a Gaussian's standard deviation of 1.3 meV, which is four spacings of the lower half of the modes. The modes have Bose–Einstein statistics, and the structure is frozen at every temperature. Anharmonicity, the long free paths of sound waves, any electrons' heat and a film's interfaces are left out.", "known_error": "It usually reads low, and it failed its check on films. For about 55 bulk oxide glasses at room temperature, it gave a median 0.8 of the measured value, and 0.65 to 1.1 for eight in ten. About a quarter of those were measured as diffusivities, which we multiplied by our own heat capacities. For 19 oxide and nitride films the median was 0.8 too, but that range was 0.5 to 1.6, and it predicted the changes between one laboratory's films no better than assuming none. In–Zn and In–Ga–Zn oxides read 0.45 to 0.75, and no oxide of Hf or Zr could be checked. Other temperatures are nearly unchecked, and the cold values can be much lower still, as Si₃N₄'s was at 100 K.", "cautions": ["Some of these results are doubtful; see the notes after them."], "at_300_k_w_per_m_k": 0.847, "along_x_y_and_z_at_300_k_w_per_m_k": [0.841, 0.825, 0.876], "by_temperature_w_per_m_k": {"100 K": 0.391, "150 K": 0.55, "200 K": 0.679, "250 K": 0.776, "300 K": 0.847, "400 K": 0.94, "500 K": 0.992, "600 K": 1.02}, "notes_on_the_results": {"cautions": ["In this cell, some interpolated modes away from Γ are imaginary, and are left out."]}}, "dielectric_response": {"method": "Perturbation theory in r²SCAN+rVV10 by our DFT code, on a shifted 2×2×2 mesh, with the ions' part from the harmonic modes at Γ. One soft mode can dominate that part in a cell.", "known_error": "These weren't themselves checked against measurements. In 356 oxide cells both constants were a median 2% above those of a method in VASP, whose static constant erred by about 25% against measured oxides. That one was 1.6 to 1.8 times too high for five of nine films with much La or Zr, and only 0.4 to 0.6 of the four highest measured constants, those of Nb₂O₅, SrTa₂O₆, LaLuO₃ and a bismuth borate.", "electronic_dielectric_constant": 4.39, "static_dielectric_constant": 23.4, "mean_born_charges_e": {"Al": 3.15, "Hf": 5.05, "O": -2.41, "Ta": 5.88}}, "run_times": ["r²SCAN+rVV10 relaxation, perturbation theory with a field and Allen–Feldman sums in our DFT code (97 atoms): 617 s on 16 vCPUs (AMD EPYC)."]}